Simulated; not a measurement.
{"formula": "SrYAuTe3", "space_group": "P2_1/m", "property": "Seebeck coefficient against doping and temperature", "of": {"carriers": "holes"}, "method": {"name": "Boltzmann equation at a constant relaxation time, on HSE06's bands with spin–orbit coupling, as our own script fitted them to its levels and r²SCAN's", "program": "The DFT code and BoltzTraP2 26.3.1", "known_error": "In our tests on 16 doped crystals with gaps under 1 eV in r²SCAN, it missed 66 measured coefficients by 20 μV/K in the median, and nine in ten by under 70. Our checks add no k-points between the lines that a note describes, so a value can occasionally be off by several times what they show, above all where many bands cross near an edge, as in a supercell."}, "notes": ["Each mass is that of one parabolic band with as many holes and the same conductivity or Seebeck coefficient. Those are of the holes alone, and count the undoped crystal's own among them.", "The values without an axis are for grains of all orientations side by side. In so low a symmetry the axes are the conductivity's principal ones, which are found anew at each doping and temperature.", "While one sign of carrier conducts, the coefficient depends on how the relaxation time changes with energy, and not on its length. The second set of values has scattering in proportion to the density of states, which in doped crystals missed measurements by more, nearly always falling short, and sometimes had the wrong sign.", "The highest power factor is sought among the dopings of 10¹⁷ to 10²¹ per cm³ that give the coefficient the carriers' own sign, and leave the Fermi level within 0.5 eV of the gap.", "Doping only moves the Fermi level in the static crystal's bands, which is crude at 10²¹ per cm³. Phonon drag and polarons are left out, and whether the crystal can be so doped or so heated isn't calculated.", "The remaining notes are on the crystal's structure and ground state.", "Without spin–orbit coupling, a narrow gap in r²SCAN+rVV10 of a compound of Sb, Te, Hg or Tl can be too wide as well as too narrow.", "With spin–orbit coupling a gap in r²SCAN+rVV10 is usually too narrow, so it needn't be nearer the real one than the gap without."], "caution": "Some of these results are doubtful; see the notes after them.", "structure": {"cell": {"a": 8.578, "b": 4.353, "c": 10.217, "beta": 104.07}, "sites": [["Sr", "2e", 0.2099, 0.25, 0.2756], ["Y", "2e", 0.6832, 0.25, 0.1679], ["Au", "2e", 0.0859, 0.25, 0.5896], ["Te", "2e", 0.076, 0.25, 0.8595], ["Te", "2e", 0.5748, 0.25, 0.8529], ["Te", "2e", 0.7264, 0.25, 0.4704]], "relaxed_in": "r²SCAN+rVV10", "starting_structure": "a calculated one from the Alexandria database"}, "values": {"net_doping_per_cm3": [1e+18, 1e+19, 1e+20, 1e+21], "seebeck_coefficient_microvolt_per_K": {"300 K": [391, 205, 75, 17], "600 K": [497, 304, 136, 37], "900 K": [436, 363, 183, 58]}, "seebeck_coefficient_with_scattering_by_density_of_states_microvolt_per_K": {"300 K": [328, 144, 26, 7], "600 K": [423, 230, 67, 6], "900 K": [334, 285, 109, 10]}, "seebeck_coefficient_by_axis_microvolt_per_K": {"best conducting": {"300 K": [392, 206, 76, 11], "600 K": [500, 306, 139, 27], "900 K": [488, 365, 184, 48]}, "second": {"300 K": [390, 203, 73, 34], "600 K": [495, 301, 134, 63], "900 K": [303, 363, 186, 84]}, "third": {"300 K": [388, 201, 65, 34], "600 K": [484, 290, 116, 57], "900 K": [320, 343, 166, 80]}}, "conductivity_over_relaxation_time_1e18_per_ohm_m_s": {"300 K": [0.079, 0.76, 6.0, 26], "600 K": [0.064, 0.63, 5.3, 26], "900 K": [0.062, 0.52, 4.6, 25]}, "conductivity_over_relaxation_time_by_axis_1e18_per_ohm_m_s": {"best conducting": {"300 K": [0.17, 1.6, 13, 59], "600 K": [0.14, 1.4, 12, 57], "900 K": [0.13, 1.1, 10, 55]}, "second": {"300 K": [0.044, 0.42, 3.3, 15], "600 K": [0.035, 0.34, 2.9, 16], "900 K": [0.038, 0.28, 2.5, 16]}, "third": {"300 K": [0.022, 0.21, 1.6, 5.0], "600 K": [0.017, 0.17, 1.3, 5.2], "900 K": [0.018, 0.13, 1.1, 5.3]}}, "undoped_seebeck_coefficient_microvolt_per_K": {"600 K": -63, "900 K": -88}, "undoped_seebeck_coefficient_with_scattering_by_density_of_states_microvolt_per_K": {"600 K": -161, "900 K": -176}, "undoped_seebeck_coefficient_by_axis_microvolt_per_K": {"best conducting": {"600 K": 204, "900 K": 110}, "second": {"600 K": -514, "900 K": -407}, "third": {"600 K": 41, "900 K": -5}}, "undoped_conductivity_over_relaxation_time_1e18_per_ohm_m_s": {"600 K": 0.0015, "900 K": 0.036}, "undoped_conductivity_over_relaxation_time_by_axis_1e18_per_ohm_m_s": {"best conducting": {"600 K": 0.0025, "900 K": 0.059}, "second": {"600 K": 0.0016, "900 K": 0.039}, "third": {"600 K": 0.00048, "900 K": 0.011}}, "undoped_carriers_of_each_sign_per_cm3": {"600 K": 1.1e+16, "900 K": 2.9e+17}, "fermi_level_below_the_valence_band_top_eV": {"300 K": [-0.05, 0.02, 0.14, 0.44], "600 K": [-0.17, -0.04, 0.11, 0.44], "900 K": [-0.31, -0.13, 0.07, 0.42]}, "conductivity_mass_in_electron_masses": {"300 K": [0.36, 0.37, 0.47, 1.1], "600 K": [0.44, 0.45, 0.53, 1.1], "900 K": [0.54, 0.54, 0.61, 1.1]}, "seebeck_mass_in_electron_masses": {"300 K": [0.45, 0.46, 0.56, 0.57], "600 K": [0.52, 0.52, 0.57, 0.61], "900 K": [0.56, 0.57, 0.59, 0.66]}, "highest_power_factor_over_relaxation_time_1e10_W_per_m_K2_s": {"300 K": 3.7, "600 K": 9.9, "900 K": 16}, "doping_at_that_power_factor_per_cm3": {"300 K": 3e+19, "600 K": 9e+19, "900 K": 1e+20}, "seebeck_coefficient_at_that_power_factor_microvolt_per_K": {"300 K": 126, "600 K": 141, "900 K": 156}, "gap_of_these_bands_eV": 0.79}, "ground_state": {"method": "r²SCAN+rVV10", "program": "dft", "energy_above_hull_meV_per_atom": 13, "magnetic_order": "none"}, "notes_on_the_results": {"notes": ["The bands are r²SCAN's, corrected by a fit to HSE06's own levels at 36 k-points. Near the edges the fit misses a point that is left out of it by about 6 meV, on average.", "The bands have a gap of 0.79 eV, against a gap of 0.49 eV in r²SCAN with spin–orbit coupling. HSE06 was made self-consistent on a thin k-mesh, which can widen a narrow gap by about 0.05 eV.", "Within 0.3 eV of their top, the valence bands have maxima at Γ (one valley).", "The sums count the calculated bands' states within 1.2 eV of the band edges, with BoltzTraP2's limit on the Fermi function's argument (fd._FD_XMAX) set to 60. For the second set, our script finds the mean squared velocity at each energy in bins of 0.005 meV, on up to eight randomly shifted k-meshes.", "BoltzTraP2 interpolated the bands from 692 k-points that symmetry leaves distinct, and misses further points near the edges by about 1 meV. The crystal's lattice planes lie up to 9.9 Å apart, so each k-point near a band edge was put on a line of 16 across the zone, at right angles to those planes. As a check, the sums were repeated with lines of half as many, and with a Fourier series that is smoother from one line to the next, each time with other random shifts. That changes the given tables of Seebeck coefficients and conductivities by 2% or less, with a coefficient's size taken as at least 86 μV/K and at most 500.", "The undoped crystal's own electrons and holes change the coefficient by 10 μV/K or more up to 10¹⁸ per cm³ at 900 K, and the second set's often at heavier doping and lower temperature too. Those values hang on the gap, and on giving electrons and holes the same relaxation time.", "The undoped values hang on the gap, and the coefficient above all on the assumption that electrons and holes have the same relaxation time. At 600 K they hold only for a perfect crystal, since a real one's defects can outnumber so few carriers. At 300 K so few carriers cross the gap that they aren't given."]}, "run_times": {"this_property": ["r²SCAN single point, 2 runs (12 atoms): 13 s (30 k-points) and 22 s (100 k-points) on 4 vCPUs (AMD EPYC).", "r²SCAN single point with band energies, 2 runs (12 atoms, 60 k-points): 14 s (bands at 30 k-points) and 19 s (bands at 119 k-points) on 16 vCPUs (AMD EPYC).", "r²SCAN+SOC single point with band energies, 6 runs (12 atoms, 48 k-points): from 15 s (bands at 6 k-points) to 41 s (bands at 36 k-points) on 16 vCPUs, summing to 3.2 min.", "Gaussian-process model of a hybrid's correction to the bands, 3 runs: 1 to 2 s each on 4 vCPUs (AMD EPYC), summing to 5 s.", "HSE06+SOC single point with band energies, 3 runs (12 atoms, 12 k-points, light settings): from 2.0 min (bands at 9 k-points) to 3.0 min (bands at 12 k-points) on 32 vCPUs (Intel Xeon), summing to 7.9 min.", "r²SCAN+SOC single point with band energies, 6 runs (12 atoms, 48 k-points): from 55 s (bands at 79 k-points) to 1.9 min (bands at 80 k-points) on 16 vCPUs (Intel Xeon), summing to 7.7 min.", "BoltzTraP2, band interpolation and Boltzmann transport, 3 runs (12 atoms, 7 bands): from 18 s (438 irreducible k-points) to 26 s (692 irreducible k-points) on 4 vCPUs (AMD EPYC), summing to 63 s.", "BoltzTraP2, band interpolation and search for valleys (12 atoms, 7 bands, 219 irreducible k-points): 10 s on 4 vCPUs (AMD EPYC).", "Together these used 7.4 vCPU-hours."]}}